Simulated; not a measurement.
{"material": "amorphous Sn₀.₆La₀.₄O₁.₈ on 4H-SiC", "family": "amorphous insulators on GaN and silicon carbide", "design": {"channel": "4H-SiC", "host": "Sn", "guest": "La", "share": 0.4, "nitrogen": 0}, "what": "one cell of amorphous Sn₀.₆La₀.₄O₁.₈", "formula": "La14Sn21O63", "method": "Quenched from the melt with the learned potential PET-MAD, which also gave the vibrations, and relaxed with its cell in r²SCAN (our DFT code). The gap with vibrations is from one snapshot, so its difference from the gap at rest is noisy. A gap is at Γ. It passes over one filled level for every 20 anions, and up to as many empty ones that are spread over fewer than ten atoms. The optical permittivity is from r²SCAN in VASP.", "check_against_measurements": {"summary": "Barriers for holes were compared with 18 photoemission values from three groups, mostly of simple oxides on GaN. A change of insulator within one group's values was 0.63 eV off, against 1.03 eV for predicting no change, but among the metal oxides alone it was hardly better than predicting no change. Barriers for electrons failed the same check (1.6 eV off, no better than no change), and oxynitrides, the interface's own dipole and the other properties are unchecked.", "properties": {"barrier for holes": {"bar": "missed, with an error in a change of 0.63 eV, where 0.5 was allowed and predicting no change gives 1.03", "least_change_taken_as_resolved": "0.65 eV"}}, "failed": {"barrier for electrons": "an error in a change of 1.63 eV, against a bar of 0.50 and 1.60 for predicting no change"}}, "known_limit": "Against 12 measured cases on GaN and SiC, ten of this method's conduction edges were within about 0.8 eV, as often high as low. MgO's was about 3 eV too low, and that of an oxide of Al and Ti 1.5 eV too high. So a change in the barrier for electrons between insulators was no better than predicting none.", "caveats": ["By our own rule, a cell is partly crystallised if its cations' strongest Bragg peak is over half a perfect crystal's. Glassy ones have 0.15 to 0.4 of it, and some lie between.", "The hybrid's gaps of these glasses can miss those of real films by about 2 eV either way. Silica's is 9.9 eV against a measured 8.9 (Afanas'ev and Stesmans, 2000), and MgO's barriers on GaN are 2.3 eV for holes and 0.1 for electrons, against a measured 1.2 and 2.8 (Supardan and colleagues, 2019)."], "quench_ps": 13.8, "partly_crystallised": false, "density_g_cm3": 5.931, "optical_permittivity_zz": 3.831, "gap_ev": {"r2scan": 2.635, "hse06": 3.643, "dielectric_dependent_pbe0": 4.48, "dielectric_dependent_pbe0_with_vibrations": 3.936}, "cations": {"La": {"anions_around": 6.857, "median_bond_angstrom": 2.524}, "Sn": {"anions_around": 5.476, "median_bond_angstrom": 2.047}}, "largest_force_left_ev_angstrom": 0.038, "structure_from_learned_potential": {"lattice_angstrom": [[11.56, 0.0, 0.0], [0.0, 11.56, 0.0], [0.0, 0.0, 11.56]], "sites_fractional": [["O", 0.4521, 0.5607, 0.2135], ["La", 0.4933, 0.3494, 0.4699], ["La", 0.2604, 0.1825, 0.7175], ["O", 0.2025, 0.4261, 0.7532], ["Sn", 0.627, 0.5739, 0.2332], ["Sn", 0.7776, 0.665, 0.7449], ["O", 0.1083, 0.2055, 0.8273], ["O", 0.7036, 0.0749, 0.612], ["Sn", 0.5985, 0.4631, 0.772], ["O", 0.5179, 0.8949, 0.4858], ["O", 0.2659, 0.8558, 0.4622], ["O", 0.4178, 0.291, 0.2801], ["O", 0.2216, 0.9172, 0.9122], ["O", 0.8595, 0.2168, 0.7085], ["Sn", 0.5306, 0.2165, 0.9544], ["Sn", 0.3422, 0.8534, 0.8076], ["O", 0.6552, 0.567, 0.6477], ["O", 0.4212, 0.1422, 0.071], ["O", 0.6067, 0.3307, 0.6437], ["La", 0.3201, 0.9551, 0.0822], ["O", 0.0418, 0.5188, 0.1699], ["Sn", 0.0207, 0.1212, 0.1968], ["O", 0.0963, 0.6902, 0.595], ["O", 0.7982, 0.9443, 0.8853], ["O", 0.766, 0.8893, 0.1636], ["O", 0.0708, 0.4804, 0.5284], ["O", 0.897, 0.7146, 0.8572], ["O", 0.1934, 0.595, 0.3185], ["O", 0.0845, 0.2761, 0.1497], ["Sn", 0.3278, 0.4232, 0.8706], ["O", 0.2043, 0.8213, 0.2315], ["Sn", 0.6278, 0.9192, 0.8494], ["O", 0.2719, 0.979, 0.6615], ["Sn", 0.6015, 0.8459, 0.1658], ["O", 0.0407, 0.9042, 0.4698], ["O", 0.7111, 0.5556, 0.8691], ["O", 0.6437, 0.3217, 0.8675], ["Sn", 0.6261, 0.0438, 0.4546], ["La", 0.2798, 0.4111, 0.1749], ["O", 0.6309, 0.4674, 0.3688], ["O", 0.4716, 0.9608, 0.781], ["Sn", 0.3747, 0.9857, 0.5201], ["La", 0.9993, 0.3615, 0.7123], ["O", 0.3017, 0.304, 0.5476], ["Sn", 0.0489, 0.4805, 0.3455], ["Sn", 0.1461, 0.9571, 0.3383], ["O", 0.2213, 0.3605, 0.9907], ["La", 0.8665, 0.8271, 0.3271], ["O", 0.2641, 0.6184, 0.0799], ["O", 0.4262, 0.7592, 0.9229], ["Sn", 0.4355, 0.6468, 0.0509], ["Sn", 0.9514, 0.6152, 0.548], ["O", 0.9885, 0.1004, 0.0178], ["O", 0.479, 0.1227, 0.5223], ["O", 0.8528, 0.1603, 0.2061], ["O", 0.4302, 0.4954, 0.7464], ["Sn", 0.0666, 0.2672, 0.9797], ["La", 0.6032, 0.7082, 0.5296], ["O", 0.9302, 0.3648, 0.3802], ["Sn", 0.173, 0.2306, 0.4478], ["O", 0.0064, 0.7368, 0.0627], ["O", 0.0859, 0.2009, 0.5944], ["Sn", 0.1256, 0.6748, 0.1658], ["O", 0.0492, 0.1276, 0.3737], ["La", 0.7791, 0.3309, 0.2771], ["O", 0.2609, 0.0761, 0.4234], ["Sn", 0.6915, 0.2051, 0.7249], ["La", 0.8833, 0.5617, 0.0034], ["O", 0.1837, 0.3643, 0.3444], ["La", 0.776, 0.0626, 0.0534], ["La", 0.3581, 0.7089, 0.3384], ["La", 0.2594, 0.5512, 0.603], ["O", 0.7638, 0.5039, 0.1586], ["O", 0.579, 0.9416, 0.018], ["O", 0.548, 0.0009, 0.2676], ["O", 0.6344, 0.1055, 0.8618], ["La", 0.9229, 0.0593, 0.5743], ["O", 0.6325, 0.2229, 0.1006], ["O", 0.9464, 0.6283, 0.3752], ["Sn", 0.5175, 0.167, 0.2228], ["O", 0.6289, 0.2001, 0.3638], ["O", 0.194, 0.0547, 0.1957], ["O", 0.0279, 0.9313, 0.7057], ["O", 0.6086, 0.6809, 0.0856], ["La", 0.9924, 0.8842, 0.9049], ["O", 0.9952, 0.9485, 0.2385], ["O", 0.2767, 0.7508, 0.6913], ["O", 0.8176, 0.726, 0.5712], ["O", 0.4316, 0.8024, 0.1679], ["O", 0.6492, 0.7885, 0.7389], ["O", 0.9596, 0.3889, 0.9229], ["O", 0.4023, 0.2626, 0.8484], ["Sn", 0.1459, 0.8518, 0.6069], ["O", 0.7782, 0.9688, 0.4294], ["O", 0.4264, 0.5961, 0.4908], ["O", 0.8937, 0.5358, 0.69], ["O", 0.639, 0.733, 0.3142], ["O", 0.4387, 0.48, 0.99]]}, "structure_after_r2scan": {"lattice_angstrom": [[11.559, -0.097, 0.049], [-0.097, 11.163, 0.04], [0.049, 0.04, 11.816]], "sites_fractional": [["O", 0.4677, 0.5347, 0.2196], ["La", 0.4883, 0.3572, 0.4686], ["La", 0.261, 0.1989, 0.7072], ["O", 0.204, 0.4327, 0.7466], ["Sn", 0.6387, 0.5632, 0.2431], ["Sn", 0.7782, 0.6853, 0.7438], ["O", 0.1001, 0.2058, 0.8185], ["O", 0.6627, 0.052, 0.6654], ["Sn", 0.6035, 0.4725, 0.7547], ["O", 0.5247, 0.9155, 0.477], ["O", 0.2788, 0.8592, 0.4464], ["O", 0.4241, 0.2792, 0.2944], ["O", 0.2261, 0.8695, 0.9244], ["O", 0.8445, 0.2222, 0.706], ["Sn", 0.5193, 0.2581, 0.9668], ["Sn", 0.3448, 0.7961, 0.8283], ["O", 0.6692, 0.5769, 0.6318], ["O", 0.4078, 0.1763, 0.078], ["O", 0.6103, 0.3287, 0.6441], ["La", 0.328, 0.9641, 0.0762], ["O", 0.0212, 0.5327, 0.1821], ["Sn", 0.0245, 0.1133, 0.1829], ["O", 0.1066, 0.6961, 0.6062], ["O", 0.8088, 0.9842, 0.8384], ["O", 0.7568, 0.9087, 0.19], ["O", 0.0598, 0.4869, 0.5297], ["O", 0.8799, 0.7327, 0.8708], ["O", 0.1669, 0.6282, 0.3375], ["O", 0.0875, 0.2756, 0.133], ["Sn", 0.3302, 0.443, 0.8635], ["O", 0.2172, 0.8282, 0.218], ["Sn", 0.6336, 0.9367, 0.829], ["O", 0.2805, 0.9976, 0.6406], ["Sn", 0.6053, 0.8357, 0.1526], ["O", 0.054, 0.9108, 0.476], ["O", 0.6993, 0.5728, 0.858], ["O", 0.6455, 0.3397, 0.8681], ["Sn", 0.6313, 0.0599, 0.4956], ["La", 0.2819, 0.3623, 0.167], ["O", 0.6445, 0.4571, 0.3779], ["O", 0.4576, 0.9248, 0.8482], ["Sn", 0.3745, 0.0036, 0.4991], ["La", 0.9932, 0.3669, 0.7073], ["O", 0.2861, 0.3198, 0.5393], ["Sn", 0.0404, 0.4953, 0.35], ["Sn", 0.1516, 0.9601, 0.3343], ["O", 0.2144, 0.3813, 0.9774], ["La", 0.8606, 0.8525, 0.3506], ["O", 0.277, 0.5903, 0.1284], ["O", 0.3711, 0.6375, 0.9072], ["Sn", 0.4457, 0.6104, 0.0615], ["Sn", 0.9545, 0.636, 0.5571], ["O", 0.9942, 0.0907, 0.0098], ["O", 0.4785, 0.1424, 0.5369], ["O", 0.8587, 0.1572, 0.1898], ["O", 0.4359, 0.4967, 0.7316], ["Sn", 0.0669, 0.2736, 0.9672], ["La", 0.5837, 0.7113, 0.5277], ["O", 0.9457, 0.3505, 0.382], ["Sn", 0.1497, 0.2413, 0.4431], ["O", 0.0258, 0.7261, 0.0433], ["O", 0.0737, 0.1997, 0.5903], ["Sn", 0.1286, 0.6756, 0.1646], ["O", 0.0528, 0.1257, 0.3527], ["La", 0.7883, 0.3144, 0.2893], ["O", 0.2622, 0.0937, 0.4072], ["Sn", 0.6813, 0.2097, 0.7477], ["La", 0.8744, 0.5643, 0.0057], ["O", 0.181, 0.3789, 0.3385], ["La", 0.7738, 0.0669, 0.0375], ["La", 0.3558, 0.6978, 0.3157], ["La", 0.2558, 0.5466, 0.5895], ["O", 0.7699, 0.4862, 0.1669], ["O", 0.6379, 0.9073, 0.9986], ["O", 0.502, 0.9829, 0.2122], ["O", 0.6104, 0.1173, 0.8818], ["La", 0.9114, 0.0327, 0.6357], ["O", 0.6317, 0.2261, 0.1036], ["O", 0.923, 0.6372, 0.3919], ["Sn", 0.5197, 0.1593, 0.2219], ["O", 0.6312, 0.1732, 0.3602], ["O", 0.1961, 0.0589, 0.1838], ["O", 0.0562, 0.9223, 0.7203], ["O", 0.6212, 0.6594, 0.0886], ["La", 0.0106, 0.8845, 0.9102], ["O", 0.0018, 0.933, 0.2386], ["O", 0.3067, 0.7544, 0.6738], ["O", 0.8386, 0.7669, 0.5914], ["O", 0.4356, 0.7816, 0.1255], ["O", 0.6376, 0.7949, 0.7285], ["O", 0.952, 0.3925, 0.9184], ["O", 0.3983, 0.2704, 0.8429], ["Sn", 0.1665, 0.8609, 0.6023], ["O", 0.7887, 0.0021, 0.4702], ["O", 0.4272, 0.5895, 0.4768], ["O", 0.8953, 0.5531, 0.6961], ["O", 0.6261, 0.7303, 0.3136], ["O", 0.4504, 0.436, 0.9987]]}, "run_times": ["r²SCAN and HSE06 on the channel's crystal in our DFT code (8 atoms): 8 s on 16 vCPUs (Intel Xeon).", "melt, quench and vibrations of the glass with PET-MAD, 6 runs (98 atoms): 1,470 to 5,160 s each on 4 vCPUs (AMD EPYC).", "r²SCAN relaxation of the glass in our DFT code, 6 runs (98 atoms): 181 to 805 s each on 16 vCPUs (AMD EPYC, Intel Xeon).", "levels of the glass in our DFT code, once with HSE06 and twice with dielectric-dependent PBE0, 6 runs (98 atoms): 335 to 535 s each on 16 vCPUs (AMD EPYC, Intel Xeon).", "melt and quench of the insulator on the channel with PET-MAD, 10 runs (278 atoms): 742 to 1,832 s each on 16 vCPUs (AMD EPYC, Intel Xeon).", "r²SCAN relaxation of the stack in our DFT code, 10 runs (374 atoms): 256 to 537 s each on 16 vCPUs (Intel Xeon)."]}